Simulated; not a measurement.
{"formula": "GaN", "space_group": "F-43m", "property": "the optical frequencies, with the atoms that move in each", "method": {"name": "lattice dynamics at Γ, starting from the crystal as relaxed in OFR2", "program": "VASP 6.6.1", "run_in": "OFR2", "as_run": ["VASP calculated the vibrations at Γ from displacements in OFR2, for the relaxed crystal."], "in_general": "The harmonic frequencies at the zone centre of the primitive cell are calculated in the ground state's own method and magnetic order, for a metal or an insulator. They leave out the longitudinal shift, anharmonicity and the rest of the zone, so they can't show that a crystal is stable. Against 15 or more crystals' measurements, r²SCAN's and HSE06's highest frequency was typically 2 or 3% off, more if soft. Our DFT code gives the force constants, or VASP the forces on displaced atoms, from which our own scripts take them. The scripts impose the crystal's symmetry and the acoustic sum rule, and find the modes."}, "notes": ["VASP calculated the vibrations at Γ from displacements in OFR2, for the relaxed crystal."], "values": {"lowest_optical_vibration_at_Γ_in_cm⁻¹": 541, "highest_vibration_at_Γ_without_the_longitudinal_shift_in_cm⁻¹": 541}, "structure": {"cell": {"a": 4.509}, "sites": [["Ga", "4a", 0, 0, 0], ["N", "4c", 0.25, 0.25, 0.25]], "relaxed_in": "OFR2", "starting_structure": "a calculated one from the Open Quantum Materials Database"}, "notes_on_the_results": {"notes": ["Optical vibrations at Γ in cm⁻¹: 541 (×3). Its kinetic energy is 83% N and 17% Ga. In a polar crystal these are the transverse frequencies.", "Each element's frequency in cm⁻¹, if one of its atoms moved in every primitive cell, all in step, with the other atoms held, as a root mean square over sites and directions: Ga 221 and N 494. That leaves out the forces between an atom and its own copies, the nearest 3.2 Å away, so an atom that moved alone could be far faster. The root mean square of all the frequencies at Γ, with the three acoustic ones as zero, is 383 cm⁻¹."]}, "run_times": {"this_calculation": ["VASP, OFR2 forces in one displaced cell for Γ phonons, 4 runs (2 atoms, 9×9×9 k-mesh): 14 to 29 s each on 16 vCPUs, summing to 74 s."]}}